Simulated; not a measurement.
{"formula": "Ca4AsBr5", "space_group": "C2/m", "property": "spin–orbit splittings at the band edges", "method": {"name": "r²SCAN with spin–orbit coupling", "program": "dft", "known_error": "In our tests on 11 semiconductors with no atom heavier than tellurium, r²SCAN's split-off energies were typically 5% under the measured ones (in Carrier and Wei, arXiv:cond-mat/0403409), while its gaps are usually too narrow, and its spin splittings have had only one test against measurement (Sakano et al., arXiv:1205.3005)."}, "notes": ["The bands, and so the gap, were made self-consistent with spin–orbit coupling, with no atom moved.", "The crystal has an inversion, which with time reversal keeps every level twofold, so no band's spins are split.", "Coordinates of k are in the reciprocal axes of the conventional cell.", "The remaining notes are on the crystal's structure and ground state.", "The gap of a halide in r²SCAN+rVV10 is typically 25 to 35% too narrow, by our tests."], "values": {"r²SCAN_gap_without_the_coupling_eV": 2.18, "r²SCAN_gap_with_the_coupling_eV": 2.17, "valence_top_at": "Γ", "conduction_bottom_at": "zone-boundary point k = (1, 0, 0)", "valence_spin_splitting_meV": 0, "valence_spin_splitting_coefficient_α_eV_Å": 0, "conduction_spin_splitting_meV": 0, "conduction_spin_splitting_coefficient_α_eV_Å": 0}, "structure": {"cell": {"a": 18.193, "b": 4.222, "c": 8.247, "beta": 105.53}, "sites": [["Ca", "4i", 0.1636, 0, 0.1048], ["Ca", "4i", 0.497, 0, 0.7597], ["As", "2a", 0, 0, 0], ["Br", "2c", 0, 0, 0.5], ["Br", "4i", 0.3311, 0, 0.1484], ["Br", "4i", 0.3301, 0, 0.655]], "relaxed_in": "r²SCAN+rVV10", "starting_structure": "a calculated one from the Alexandria database"}, "ground_state": {"method": "r²SCAN+rVV10", "program": "dft", "energy_above_hull_meV_per_atom": 2, "magnetic_order": "none"}, "notes_on_the_results": {"notes": ["Without the coupling, neither edge is a threefold level that lies clear of the other bands, so no split-off energy is given."]}, "run_times": {"this_property": ["r²SCAN single point, 2 runs (10 atoms): 10 s (135 k-points) and 12 s (36 k-points) on 4 vCPUs.", "r²SCAN single point with band energies (10 atoms, 36 k-points, bands at 86 k-points): 10 s on 16 vCPUs (Intel Xeon).", "r²SCAN single point with band energies (10 atoms, 36 k-points, bands at 25 k-points): 13 s on 4 vCPUs (Intel Xeon).", "r²SCAN+SOC single point with band energies (10 atoms, 36 k-points, with a search for the band edges over many further k-points): 18 s on 16 vCPUs (Intel Xeon).", "Together these used 9.8 vCPU-minutes."]}}